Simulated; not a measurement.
{"formula": "Ba2ZnMoN4", "space_group": "Pmmn", "property": "infrared spectrum", "method": {"name": "r²SCAN, from the harmonic vibrations at Γ and the Born charges", "program": "dft", "known_error": "In our tests of r²SCAN on 200 measured infrared and Raman lines of 41 crystals, half of the frequencies were within 1.6% and nine in ten within 7%, soft ones worst, but no intensity was compared with a measurement."}, "notes": ["By symmetry, the optical modes are 8Ag + 3B1g + 6B2g + 7B3g, seen in Raman spectra alone; 7B1u + 6B2u + 5B3u, seen in infrared spectra alone; and 3Au, seen in neither.", "Only a few kinds of bond are examined in naming a mode's motion, so it may also stretch others.", "The lines are at their harmonic, transverse frequencies. Stability away from Γ wasn't calculated. Intensities are areas, averaged over directions and for a mole of the formula as it's written. A relative one has the largest as 100, and is null where symmetry forbids the line. Brackets give the direction of the field that is absorbed. Only the main shares of the kinetic energy are given.", "The remaining notes are on the crystal's structure and ground state.", "The gap in r²SCAN is typically 20 to 30% too narrow, by our tests."], "values": {"infrared_active_lines": 18, "strongest_line_cm-1": 622, "its_intensity_km_per_mol": 2724, "total_intensity_km_per_mol": 8655, "highest_polar_longitudinal_frequency_cm-1": 924, "lines": [{"frequency_cm-1": 78, "symmetry": "Au", "relative_intensity": null, "raman_active": false, "kinetic_energy": "Ba 99%"}, {"frequency_cm-1": 81, "symmetry": "B3g", "relative_intensity": null, "raman_active": true, "kinetic_energy": "Ba 94%"}, {"frequency_cm-1": 87, "symmetry": "B2u (∥ b)", "relative_intensity": 0, "raman_active": false, "kinetic_energy": "Ba 96%"}, {"frequency_cm-1": 87, "symmetry": "B1g", "relative_intensity": null, "raman_active": true, "kinetic_energy": "Ba 97%"}, {"frequency_cm-1": 87, "symmetry": "B2g", "relative_intensity": null, "raman_active": true, "kinetic_energy": "Ba 93%"}, {"frequency_cm-1": 107, "symmetry": "B3g", "relative_intensity": null, "raman_active": true, "kinetic_energy": "Ba 94%"}, {"frequency_cm-1": 109, "symmetry": "Ag", "relative_intensity": null, "raman_active": true, "kinetic_energy": "Ba 87%"}, {"frequency_cm-1": 119, "symmetry": "B3g", "relative_intensity": null, "raman_active": true, "kinetic_energy": "Zn 78%"}, {"frequency_cm-1": 121, "symmetry": "B3u (∥ a)", "relative_intensity": 8, "raman_active": false, "kinetic_energy": "Ba 36%, N 34%, Mo 15%"}, {"frequency_cm-1": 122, "symmetry": "B2u (∥ b)", "relative_intensity": 0, "raman_active": false, "kinetic_energy": "Zn 48%, Ba 39%"}, {"frequency_cm-1": 125, "symmetry": "Ag", "relative_intensity": null, "raman_active": true, "kinetic_energy": "Ba 58%, Zn 29%"}, {"frequency_cm-1": 147, "symmetry": "B1u (∥ c)", "relative_intensity": 0, "raman_active": false, "kinetic_energy": "Ba 94%"}, {"frequency_cm-1": 151, "symmetry": "B2g", "relative_intensity": null, "raman_active": true, "kinetic_energy": "Zn 46%, Mo 30%, N 24%"}, {"frequency_cm-1": 159, "symmetry": "B1u (∥ c)", "relative_intensity": 4, "raman_active": false, "kinetic_energy": "Ba 43%, Zn 40%"}, {"frequency_cm-1": 161, "symmetry": "Ag", "relative_intensity": null, "raman_active": true, "kinetic_energy": "Zn 53%, Ba 41%"}, {"frequency_cm-1": 168, "symmetry": "B2u (∥ b)", "relative_intensity": 25, "raman_active": false, "kinetic_energy": "Zn 37%, Mo 35%, N 20%"}, {"frequency_cm-1": 178, "symmetry": "B3g", "relative_intensity": null, "raman_active": true, "kinetic_energy": "Mo 56%, N 20%, Zn 17%"}, {"frequency_cm-1": 181, "symmetry": "B3u (∥ a)", "relative_intensity": 4, "raman_active": false, "kinetic_energy": "N 86%"}, {"frequency_cm-1": 200, "symmetry": "B2g", "relative_intensity": null, "raman_active": true, "kinetic_energy": "Zn 43%, N 30%, Mo 23%"}, {"frequency_cm-1": 211, "symmetry": "B3u (∥ a)", "relative_intensity": 16, "raman_active": false, "kinetic_energy": "Zn 68%, N 16%, Mo 16%"}, {"frequency_cm-1": 211, "symmetry": "B1u (∥ c)", "relative_intensity": 11, "raman_active": false, "kinetic_energy": "Zn 40%, Mo 39%"}, {"frequency_cm-1": 216, "symmetry": "Ag", "relative_intensity": null, "raman_active": true, "kinetic_energy": "Mo 49%, N 20%, Zn 16%"}, {"frequency_cm-1": 221, "symmetry": "Au", "relative_intensity": null, "raman_active": false, "kinetic_energy": "N 99%"}, {"frequency_cm-1": 233, "symmetry": "B1g", "relative_intensity": null, "raman_active": true, "kinetic_energy": "N 97%"}, {"frequency_cm-1": 244, "symmetry": "B2g", "relative_intensity": null, "raman_active": true, "kinetic_energy": "N 90%"}, {"frequency_cm-1": 290, "symmetry": "B3g", "relative_intensity": null, "raman_active": true, "kinetic_energy": "N 95%"}, {"frequency_cm-1": 305, "symmetry": "B2u (∥ b)", "relative_intensity": 2, "raman_active": false, "kinetic_energy": "N 97%"}, {"frequency_cm-1": 333, "symmetry": "Au", "relative_intensity": null, "raman_active": false, "kinetic_energy": "N 100%"}, {"frequency_cm-1": 339, "symmetry": "B3u (∥ a)", "relative_intensity": 10, "raman_active": false, "kinetic_energy": "N 65%, Mo 34%"}, {"frequency_cm-1": 348, "symmetry": "B2g", "relative_intensity": null, "raman_active": true, "kinetic_energy": "N 69%, Mo 25%"}, {"frequency_cm-1": 382, "symmetry": "B1g", "relative_intensity": null, "raman_active": true, "kinetic_energy": "N 100%"}, {"frequency_cm-1": 382, "symmetry": "B2u (∥ b)", "relative_intensity": 5, "raman_active": false, "kinetic_energy": "N 89%"}, {"frequency_cm-1": 388, "symmetry": "Ag", "relative_intensity": null, "raman_active": true, "kinetic_energy": "N 97%"}, {"frequency_cm-1": 413, "symmetry": "B1u (∥ c)", "relative_intensity": 20, "raman_active": false, "kinetic_energy": "N 83%, Mo 17%"}, {"frequency_cm-1": 422, "symmetry": "Ag", "relative_intensity": null, "raman_active": true, "kinetic_energy": "N 91%"}, {"frequency_cm-1": 424, "symmetry": "B3g", "relative_intensity": null, "raman_active": true, "kinetic_energy": "N 96%"}, {"frequency_cm-1": 453, "symmetry": "B1u (∥ c)", "relative_intensity": 0, "raman_active": false, "kinetic_energy": "N 99%"}, {"frequency_cm-1": 622, "symmetry": "B2u (∥ b)", "relative_intensity": 100, "raman_active": false, "kinetic_energy": "N 77%, Mo 23%", "motion": "stretches Mo–N"}, {"frequency_cm-1": 663, "symmetry": "B3g", "relative_intensity": null, "raman_active": true, "kinetic_energy": "N 78%, Mo 21%", "motion": "stretches Mo–N"}, {"frequency_cm-1": 705, "symmetry": "Ag", "relative_intensity": null, "raman_active": true, "kinetic_energy": "N 86%", "motion": "stretches Mo–N"}, {"frequency_cm-1": 745, "symmetry": "B1u (∥ c)", "relative_intensity": 31, "raman_active": false, "kinetic_energy": "N 90%", "motion": "stretches Mo–N"}, {"frequency_cm-1": 748, "symmetry": "B2g", "relative_intensity": null, "raman_active": true, "kinetic_energy": "N 86%", "motion": "stretches Mo–N"}, {"frequency_cm-1": 763, "symmetry": "B3u (∥ a)", "relative_intensity": 74, "raman_active": false, "kinetic_energy": "N 86%", "motion": "stretches Mo–N"}, {"frequency_cm-1": 900, "symmetry": "Ag", "relative_intensity": null, "raman_active": true, "kinetic_energy": "N 98%", "motion": "stretches Mo–N"}, {"frequency_cm-1": 913, "symmetry": "B1u (∥ c)", "relative_intensity": 8, "raman_active": false, "kinetic_energy": "N 97%", "motion": "stretches Mo–N"}]}, "structure": {"origin_choice": 2, "cell": {"a": 6, "b": 7.089, "c": 6.535}, "sites": [["Ba", "4e", 0.25, 0.5018, 0.2431], ["Zn", "2a", 0.25, 0.25, 0.6925], ["Mo", "2b", 0.25, 0.75, 0.6832], ["N", "4e", 0.25, 0.5206, 0.8311], ["N", "4f", 0.5054, 0.25, 0.4866]], "relaxed_in": "r²SCAN", "starting_structure": "a calculated one from the Alexandria database"}, "ground_state": {"method": "r²SCAN", "program": "dft", "energy_above_hull_meV_per_atom": 23, "magnetic_order": "none"}, "notes_on_the_results": {"notes": ["The Born charges, as means over directions and each element's atoms, are 2.66 for Ba, 2.38 for Zn, 3.23 for Mo and −2.73 for N. A line's dipole needn't follow from the mean Born charges, since their principal values run from 1.51 to 3.24 for Zn, from 2.21 to 4.17 for Mo and from −4.83 to −1.64 for N."]}, "run_times": {"this_property": ["r²SCAN DFPT Γ-point phonons, permittivity and Born charges with their ground state (16 atoms, 96 k-points, further k-points of its own for the field's response): 55 s on 16 vCPUs (Intel Xeon)."]}}